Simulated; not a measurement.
{"formula": "LaSBr", "space_group": "P2_1/c", "property": "refractive index and optical absorption", "method": {"name": "r²SCAN+rVV10 by independent particles, moved to HSE06's gap, without excitons, local fields, phonons or spin–orbit coupling", "program": "dft", "known_error": "In our tests on 54 crystals with direct gaps over 1.2 eV, it missed the refractive index measured below the gap by 3% on average, while Abbe numbers were about a quarter too high, and absorption near the edge was often only half the measured."}, "notes": ["r²SCAN+rVV10 misplaces the f levels of La, so the transitions from or to them are unreliable.", "The onsets share the error of HSE06's gap. In our tests on 150 semiconductors to which it gave 1 to 4 eV, HSE06 missed the measured gap by 0.3 eV on average, and was up to about 1 eV too narrow in ionic ones.", "Coordinates of k are in the reciprocal axes of the conventional cell.", "The remaining notes are on the crystal's structure and ground state.", "The gap in r²SCAN+rVV10 is typically 20 to 30% too narrow, by our tests."], "structure": {"cell": {"a": 7.112, "b": 7.191, "c": 6.985, "beta": 98.98}, "sites": [["La", "4e", 0.185, 0.0334, 0.2876], ["S", "4e", 0.0498, 0.7418, 0.5074], ["Br", "4e", 0.4099, 0.1067, 0.7215]], "relaxed_in": "r²SCAN+rVV10", "starting_structure": "a calculated one from the Open Quantum Materials Database"}, "values": {"refractive_index_at_long_wavelengths": 2.21, "electronic_permittivity": 4.87, "refractive_index_at_589_nm": 2.3, "refractive_index_at_589_nm_by_polarisation": {"nearly perpendicular to the bc plane": 2.23, "at 4° from c": 2.33, "along b": 2.34}, "birefringence_at_long_wavelengths": 0.095, "birefringence_at_589_nm": 0.116, "abbe_number": 17, "onset_of_direct_absorption_at_1_per_μm_eV": 3.71, "onset_above_band_gap_eV": 0.06, "onset_of_direct_absorption_at_10_per_μm_eV": 4.23, "direct_absorption_at_589_nm_per_μm": 0, "efficiency_of_an_ideal_solar_cell_0.5_μm_thick_by_direct_absorption_percent": 0.5}, "ground_state": {"method": "r²SCAN+rVV10", "program": "dft", "energy_above_hull_meV_per_atom": 0, "magnetic_order": "none"}, "notes_on_the_results": {"notes": ["Every transition is moved up by 0.64 eV, which makes the least direct gap 3.71 eV, as in HSE06. The band gap in HSE06 is 3.64 eV, and without phonons nothing is absorbed between the two.", "The transition across r²SCAN+rVV10's least direct gap, at the zone-boundary point k = (0.5, 0, 0), is allowed: its Kane energy 2|p|²/m is 1.27 eV, as a mean over polarisations.", "Some polarisation reaches 1 per μm at 3.71 eV, and at 4.28 eV all of them do, a spread of 0.58 eV. The first polarisation lies along c and the last nearly perpendicular to the bc plane, 86° apart.", "Up to 11 eV, the mean ε₂, smoothed by 0.1 eV, has peaks of 6.4 at 5.6 eV and 7.7 at 7.6 eV."]}, "run_times": {"this_property": ["HSE06 single point with band energies (12 atoms, 3×3×3 k-mesh, bands at 10 k-points): 49 s on 16 vCPUs (Intel Xeon).", "r²SCAN+rVV10 single point with independent-particle optics (12 atoms, 48 k-points, 159 bands, k·p interpolation between the k-points): 2.6 min on 4 vCPUs (Intel Xeon).", "r²SCAN+rVV10 single point with independent-particle optics (12 atoms, 48 k-points, 1 k-point for the optics, 75 empty bands): 47 s on 4 vCPUs (Intel Xeon).", "Together these used 27 vCPU-minutes."]}}